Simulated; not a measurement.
{"material": "amorphous SiO₂/largely crystalline HfO₂ with an oxide layer of 75% Zr and 25% Gd", "family": "dipole layers between amorphous silica and largely crystalline hafnia", "design": {"dopant": "Gd", "codopant": "Zr", "share": 75}, "added_cations_1e14_per_cm2": {"Gd": 1.81, "Zr": 5.44}, "method": "Learned potentials made this structure. NEP89 quenched the two films, and PET-MAD relaxed them, and then, with every mass set to 25 u, melted the middle of the stack at 5000 K, held it at 3200 K for 4.5 ps, cooled it to 1400 K in 9 ps and then to 100 K, and relaxed it. r²SCAN in VASP at 420 eV (PAW, Γ point, dipole correction) then relaxed it for up to 12 steps, towards 0.12 eV/Å. Atoms tagged 0 stayed where the potentials put them, and those tagged 2 moved as one body. A threshold shift is the vacuum step of a blank, which is the same stack with a layer of HfO₂, less this stack's. The learned potential is poor for open 4f shells, so it melted Y in place of Gd, and only the DFT relaxation tells the two apart. There Gd is trivalent, with its 4f electrons held in the core, so their levels are left out of the gap. Our DFT code has no PAW file of Eu, Gd or Yb with 4f in the core, so VASP calculated these cells. The undoped ones are our DFT code's.", "check_against_measurements": "This method missed its check: for six elements, differences between mean shifts were 0.32 V off, where 0.25 was allowed and predicting no change gives 0.44. That supports a large change's direction, and not its size. The other quantities are unchecked. Measured with Gd alone, in other stacks: about −0.35 V from a cap of unknown dose, though +0.11 V without the gate's silicon overlayer (Caraveo-Frescas et al., Applied Physics Letters, 2012). No measured shift was compared for Zr.", "limits": "There is no silicon channel, gate metal or fixed charge, and the layer was put at the interface by hand. The potentials have no explicit long-range electrostatics. PET-MAD's energies favour large dipoles more than r²SCAN's do, so it probably exaggerates differences between layers. The slab's free faces can set its gap. The melt's height is fixed by an assumed volume for each oxide, which the added thickness mostly repeats.", "note": "This is one small glass. Its step scatters from glass to glass by 0.6 to 1.2 V, depending on the layer, so only the mean of many is a prediction. A state's shares are of its weight inside VASP's PAW spheres, and another division would give other shares.", "zero_of_the_shifts": "The blank only adds HfO₂ to HfO₂, which should shift nothing, yet its vacuum step lies 0.26 ± 0.05 V from that of the stack with no layer, for an unknown cause. So the zero of these shifts is unsure by about that much, and those from the blank were mostly more negative than the measured ones. This layer's mean shift is negative from the blank and positive from the stack with no layer, so the calculation doesn't show which way it moves a threshold.", "threshold_shift_of_all_cells_V": {"mean": -0.094, "standard_error": 0.072, "cells": 128, "mean_from_the_stack_with_no_layer": 0.171}, "r2SCAN": {"vacuum_step_hafnia_less_silica_eV": 0.538, "slab_gap_eV": 3.034, "highest_filled_state_shares": {"O": 0.93, "Si": 0.0, "Hf": 0.07, "Zr": 0.0, "Gd": 0.0}, "lowest_empty_state_shares": {"O": 0.61, "Si": 0.39, "Hf": 0.0, "Zr": 0.0, "Gd": 0.01}, "threshold_shift_V": -1.536, "largest_force_left_eV_per_angstrom": 0.211, "dopants": {"Gd": {"effective_coordination_number": 4.33, "oxygen_bond_angstrom": 2.252, "share_of_its_oxygens_on_Si": 0.5, "share_of_its_oxygens_on_Hf": 0.2}, "Zr": {"effective_coordination_number": 5.68, "oxygen_bond_angstrom": 2.105, "share_of_its_oxygens_on_Si": 0.22, "share_of_its_oxygens_on_Hf": 0.7}}, "Si_O_Si_bridges": 42, "oxygens_on_one_Si": 11, "O_O_bonds": 0}, "structure_from_the_learned_potentials": {"cell_angstrom": [10.5, 10.5, 29.0], "elements": "O O Si Si Si Si O Si O O O Si O O O O O O O O Si Si Si Si O O O O O O O Si O O O O O O Si O Si O O O Si Si Si Si O O Si Si Si O O O Si O O O O O O Si Si Si O O O O O O Hf O O O Hf O Hf O O Hf Hf O Hf O O O O Hf O Hf Hf O O O O O O O O O O O O O O O O Hf O O Hf Hf O Hf O O O O Hf Hf Hf O Hf Hf Hf Hf O O O O O O Hf O O O O Hf Hf O O Hf O O Zr O O O O Zr O Zr O Zr O O Gd Gd O O O Zr Zr O O", "tags": "01000011111001110101001001000010001001101101101111101111101100010011000011211122222122212221112211222121211111121222211212121221121122211211212111111111111111111111111", "positions_angstrom": [[1.488, 1.186, 6.895], [3.886, 1.558, 9.821], [5.208, 3.607, 6.239], [2.001, 6.512, 8.46], [0.108, 1.765, 7.59], [2.524, 10.424, 6.669], [2.026, 3.204, 10.651], [9.648, 2.043, 13.016], [4.069, 2.517, 12.409], [1.936, 0.993, 11.478], [9.428, 3.631, 13.452], [10.142, 4.735, 7.89], [2.964, 9.984, 8.188], [8.557, 9.753, 10.935], [4.544, 9.651, 10.294], [0.353, 1.526, 13.967], [0.076, 7.246, 5.096], [7.1, 8.67, 18.708], [6.92, 10.474, 6.108], [6.36, 9.74, 12.382], [5.449, 0.636, 6.442], [6.545, 5.991, 6.381], [3.945, 6.713, 13.153], [3.738, 6.014, 6.104], [5.057, 3.62, 7.856], [5.379, 4.672, 10.406], [7.717, 6.801, 5.625], [5.443, 2.107, 5.762], [2.614, 6.814, 5.272], [1.752, 9.341, 5.738], [2.315, 7.122, 9.912], [5.653, 4.68, 8.919], [9.348, 0.839, 7.08], [1.266, 7.563, 7.464], [8.994, 7.375, 9.739], [9.539, 5.99, 7.069], [3.376, 6.123, 7.689], [3.897, 10.267, 13.856], [9.382, 5.959, 10.463], [9.103, 8.836, 6.211], [5.515, 8.8, 11.265], [0.359, 1.627, 9.169], [10.342, 3.314, 7.109], [10.068, 2.229, 11.47], [8.115, 4.528, 12.906], [9.23, 7.217, 6.025], [3.187, 2.12, 11.158], [7.992, 10.076, 12.433], [4.741, 7.65, 12.074], [9.284, 4.756, 9.319], [0.89, 2.014, 10.631], [4.172, 0.146, 9.067], [1.616, 7.155, 11.411], [8.449, 5.567, 11.72], [0.309, 6.192, 11.192], [1.458, 8.6, 12.037], [9.302, 9.324, 15.089], [7.96, 9.428, 8.305], [8.632, 9.18, 13.601], [6.614, 8.175, 10.261], [6.523, 4.466, 5.813], [3.907, 4.44, 5.676], [3.986, 0.092, 5.922], [8.063, 8.702, 9.763], [1.427, 7.761, 5.847], [8.323, 10.082, 6.878], [3.742, 7.623, 14.484], [2.494, 6.255, 12.51], [5.176, 6.732, 5.914], [1.083, 5.178, 8.5], [6.45, 5.825, 8.032], [5.37, 0.556, 8.061], [7.139, 1.984, 19.798], [5.523, 3.095, 20.205], [7.412, 4.294, 22.082], [0.064, 8.555, 17.958], [5.773, 10.111, 17.984], [9.137, 5.554, 20.184], [7.413, 8.075, 23.461], [0.417, 6.828, 21.88], [3.912, 4.299, 22.092], [5.663, 5.41, 22.365], [3.91, 8.078, 23.467], [9.222, 8.146, 20.08], [5.663, 0.166, 22.374], [0.412, 4.298, 22.091], [9.162, 1.529, 23.854], [5.749, 0.398, 20.194], [2.161, 1.534, 23.861], [3.912, 2.83, 23.485], [5.662, 1.531, 23.851], [0.569, 7.127, 19.813], [7.609, 6.897, 19.706], [1.786, 0.299, 16.24], [2.162, 9.226, 23.898], [2.162, 3.978, 23.904], [6.332, 0.137, 16.017], [0.366, 8.847, 14.893], [9.159, 3.974, 23.903], [0.415, 9.552, 22.081], [3.905, 1.58, 21.898], [2.117, 5.838, 16.005], [2.161, 6.783, 23.845], [3.829, 10.418, 18.488], [7.411, 1.576, 21.896], [5.558, 1.74, 17.992], [9.062, 2.914, 16.721], [1.829, 8.6, 19.81], [9.937, 5.902, 15.292], [5.284, 4.502, 18.622], [9.199, 0.358, 20.297], [3.9, 6.828, 21.881], [9.005, 9.619, 18.705], [0.414, 8.076, 23.466], [5.664, 9.222, 23.893], [2.162, 0.172, 22.379], [7.412, 9.549, 22.075], [2.097, 0.965, 20.079], [7.719, 0.681, 18.205], [3.91, 9.553, 22.081], [5.453, 3.558, 13.429], [0.412, 2.829, 23.486], [4.034, 1.632, 19.693], [9.163, 6.779, 23.833], [0.196, 1.779, 19.871], [9.162, 5.41, 22.365], [2.162, 5.416, 22.37], [1.941, 9.762, 18.163], [5.937, 5.745, 20.015], [5.665, 3.976, 23.904], [0.561, 3.326, 18.66], [5.738, 5.705, 16.697], [5.66, 6.782, 23.832], [0.414, 1.581, 21.899], [7.412, 2.827, 23.482], [1.822, 5.5, 20.072], [0.15, 0.585, 18.215], [9.161, 9.219, 23.891], [2.351, 8.124, 17.039], [9.166, 4.33, 18.411], [9.164, 0.166, 22.374], [3.719, 5.807, 18.181], [7.41, 6.822, 21.877], [2.005, 4.691, 18.144], [7.428, 5.151, 14.207], [8.756, 8.178, 16.113], [0.329, 1.594, 16.287], [8.95, 2.921, 19.909], [4.593, 5.316, 13.615], [7.161, 3.592, 18.202], [6.471, 7.712, 14.716], [7.166, 2.046, 16.581], [0.29, 5.91, 18.026], [3.959, 6.879, 16.482], [8.097, 6.071, 17.868], [0.487, 7.3, 16.384], [7.061, 3.454, 12.34], [8.329, 1.096, 12.917], [1.833, 10.083, 13.63], [0.953, 4.646, 14.562], [9.173, 0.298, 15.746], [4.914, 8.664, 16.761], [3.463, 3.328, 18.683], [7.502, 6.443, 15.781], [5.305, 9.339, 14.824], [6.034, 2.795, 15.117], [1.352, 3.335, 16.13]]}, "structure_after_r2SCAN": {"cell_angstrom": [10.5, 10.5, 29.0], "elements": "O O Si Si Si Si O Si O O O Si O O O O O O O O Si Si Si Si O O O O O O O Si O O O O O O Si O Si O O O Si Si Si Si O O Si Si Si O O O Si O O O O O O Si Si Si O O O O O O Hf O O O Hf O Hf O O Hf Hf O Hf O O O O Hf O Hf Hf O O O O O O O O O O O O O O O O Hf O O Hf Hf O Hf O O O O Hf Hf Hf O Hf Hf Hf Hf O O O O O O Hf O O O O Hf Hf O O Hf O O Zr O O O O Zr O Zr O Zr O O Gd Gd O O O Zr Zr O O", "tags": "01000011111001110101001001000010001001101101101111101111101100010011000011211122222122212221112211222121211111121222211212121221121122211211212111111111111111111111111", "positions_angstrom": [[1.488, 1.186, 6.895], [3.822, 1.536, 9.84], [5.208, 3.607, 6.239], [2.001, 6.512, 8.46], [0.108, 1.765, 7.59], [2.524, 10.424, 6.669], [1.79, 3.057, 10.763], [9.395, 1.842, 12.898], [3.872, 2.504, 12.415], [1.863, 0.799, 11.42], [9.172, 3.466, 13.093], [10.142, 4.735, 7.89], [2.964, 9.984, 8.188], [8.417, 9.647, 10.889], [4.492, 9.583, 10.222], [0.14, 1.478, 13.854], [0.076, 7.246, 5.096], [6.795, 8.278, 18.389], [6.92, 10.474, 6.108], [6.193, 9.516, 12.284], [5.449, 0.636, 6.442], [6.545, 5.991, 6.381], [3.733, 6.575, 12.96], [3.738, 6.014, 6.104], [5.057, 3.62, 7.856], [5.28, 4.762, 10.383], [7.717, 6.801, 5.625], [5.443, 2.107, 5.762], [2.614, 6.814, 5.272], [1.752, 9.341, 5.738], [2.192, 7.13, 9.91], [5.653, 4.68, 8.919], [9.348, 0.839, 7.08], [1.266, 7.563, 7.464], [8.91, 7.303, 9.634], [9.539, 5.99, 7.069], [3.376, 6.123, 7.689], [3.799, 10.174, 13.558], [9.223, 5.884, 10.374], [9.103, 8.836, 6.211], [5.389, 8.613, 11.128], [0.344, 1.524, 9.135], [10.342, 3.314, 7.109], [9.85, 1.782, 11.354], [7.827, 4.299, 12.587], [9.23, 7.217, 6.025], [3.042, 2.015, 11.177], [7.798, 9.905, 12.368], [4.57, 7.441, 11.845], [9.212, 4.678, 9.243], [0.755, 1.783, 10.647], [4.172, 0.146, 9.067], [1.409, 7.058, 11.359], [8.179, 5.449, 11.515], [0.122, 6.067, 11.143], [1.198, 8.462, 12.027], [9.056, 9.151, 14.976], [7.96, 9.428, 8.305], [8.428, 8.958, 13.479], [6.512, 8.049, 10.114], [6.523, 4.466, 5.813], [3.907, 4.44, 5.676], [3.986, 0.092, 5.922], [7.971, 8.62, 9.703], [1.427, 7.761, 5.847], [8.323, 10.082, 6.878], [3.456, 7.612, 14.172], [2.311, 6.069, 12.327], [5.176, 6.732, 5.914], [1.083, 5.178, 8.5], [6.45, 5.825, 8.032], [5.37, 0.556, 8.061], [6.857, 1.608, 19.422], [5.234, 2.709, 19.801], [7.101, 3.859, 21.643], [-0.114, 8.109, 17.673], [5.523, 9.746, 17.645], [8.84, 5.139, 19.777], [7.102, 7.64, 23.022], [0.107, 6.394, 21.441], [3.602, 3.865, 21.653], [5.352, 4.976, 21.926], [3.6, 7.643, 23.028], [8.946, 7.708, 19.646], [5.352, -0.268, 21.935], [0.102, 3.864, 21.652], [8.851, 1.094, 23.415], [5.466, 0.01, 19.786], [1.851, 1.099, 23.422], [3.601, 2.395, 23.046], [5.352, 1.096, 23.412], [0.304, 6.718, 19.405], [7.307, 6.502, 19.319], [1.587, 0.118, 15.932], [1.852, 8.792, 23.459], [1.852, 3.544, 23.465], [6.159, -0.195, 15.681], [0.096, 8.637, 14.786], [8.848, 3.54, 23.464], [0.104, 9.118, 21.642], [3.594, 1.146, 21.459], [1.867, 5.722, 15.38], [1.85, 6.349, 23.406], [3.577, 10.038, 18.099], [7.1, 1.142, 21.457], [5.322, 1.377, 17.635], [8.836, 2.717, 16.277], [1.607, 8.167, 19.49], [9.631, 5.719, 14.883], [5.019, 4.054, 18.192], [8.911, -0.094, 19.882], [3.59, 6.394, 21.442], [8.719, 9.151, 18.269], [0.104, 7.642, 23.027], [5.354, 8.787, 23.454], [1.852, -0.263, 21.94], [7.102, 9.114, 21.636], [1.797, 0.517, 19.635], [7.469, 0.293, 17.869], [3.6, 9.119, 21.642], [5.314, 3.513, 13.37], [0.102, 2.394, 23.047], [3.752, 1.226, 19.3], [8.853, 6.344, 23.394], [-0.135, 1.311, 19.473], [8.852, 4.975, 21.926], [1.851, 4.982, 21.931], [1.687, 9.372, 17.914], [5.633, 5.337, 19.54], [5.355, 3.541, 23.465], [0.286, 2.756, 18.11], [5.554, 5.436, 16.338], [5.35, 6.347, 23.393], [0.103, 1.146, 21.46], [7.102, 2.392, 23.043], [1.52, 5.047, 19.653], [-0.139, 0.116, 17.844], [8.85, 8.785, 23.452], [2.185, 7.798, 16.735], [8.901, 3.967, 18.021], [8.853, -0.269, 21.935], [3.425, 5.29, 17.614], [7.1, 6.388, 21.438], [1.742, 4.216, 17.761], [7.084, 4.845, 13.9], [8.396, 8.091, 16.027], [0.165, 1.466, 16.148], [8.702, 2.508, 19.481], [4.335, 5.237, 13.61], [6.926, 3.22, 17.832], [6.247, 7.4, 14.35], [7.019, 1.65, 16.237], [0.062, 5.466, 17.593], [3.752, 6.559, 16.058], [7.885, 5.722, 17.494], [0.326, 6.966, 16.026], [6.772, 3.216, 12.052], [8.058, 0.922, 12.896], [1.707, 9.95, 13.643], [0.716, 4.408, 14.111], [8.947, 0.174, 15.516], [4.737, 8.322, 16.406], [3.176, 2.884, 18.302], [7.296, 6.204, 15.484], [5.123, 9.09, 14.486], [5.809, 2.55, 14.937], [1.234, 3.211, 15.825]]}, "run_times": ["melt and quench of 2 cells with the learned potential PET-MAD, 64 runs (167 atoms): 2,199 to 8,080 s each on 4 vCPUs (AMD EPYC, Intel Xeon).", "r²SCAN relaxation in VASP, 128 runs (167 atoms): 835 to 5,429 s each on 16 vCPUs (AMD EPYC, Intel Xeon).", "HSE06 single point in VASP, 4 runs (167 atoms): 1,705 to 3,071 s each on 16 vCPUs (AMD EPYC, Intel Xeon)."]}